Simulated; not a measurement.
{"layers_of": "CH3", "formula": "CH3", "series": "Only the coverage changes.", "face": "Ru(10-15)", "about": "Part of a network of reactions for the thermal atomic layer deposition of Ru on itself. The slab was cut from the crystal at rev-vdW-DF2's lattice (a = 2.711, c = 4.276 Å), and is 7.2 Å thick, with its lowest 50% of atoms held. It has narrow (0001) terraces, between steps of both close-packed sorts. In rev-vdW-DF2's tests of this slab with Cl, CO and an adatom, a finer k-mesh than the energies' moved an energy of adsorption by up to 0.01 eV (0.6%), a wider cell (where the site was the same) by 0.01 eV (0.6%), and more held layers by 0.13 eV (7.0%), where the percentages are of those energies' mean size.", "method": "Plane-wave PAW DFT in our DFT code. rev-vdW-DF2 made the structures and vibrations, from starts that learned potentials proposed, and r²SCAN+rVV10, optB88-vdW and RPBE are single points on those structures. optB88-vdW is close kin to rev-vdW-DF2, so their agreement shows little. RPBE has no dispersion, so it binds large fragments too weakly, to the slab and to each other. A star marks what is adsorbed. Energies are electronic, with no zero-point energy unless they say so. PET-MAD ran with D3 dispersion. The slab is Ru80, with its lowest 40 atoms held, in a cell of 1.35 nm² by 25 Å, with a dipole correction. Its k-mesh is 2×2 shifted for structures and 3×3 for energies, which are extrapolated from a Gaussian smearing of 0.2 eV. Each energy had a search for lower electronic states. rev-vdW-DF2's also tested for a magnet, and the other methods have spin only where it found one. Each layer is the lowest that was found with every copy whole and touching the slab, and with no atom of the slab over about 1.8 Å from its site. It has to repeat with the cell, so an order that doesn't fit is missed. Copies may not come within bonding distance, of about 1.25 single bonds, except by metal, Si or B atoms, or as bare P. Nothing here tests a layer against breaking up, or against a compound of the film.", "known_errors": ["Against 9 binding energies of H, O and small molecules on Ru, Rh and Ir, derived from measurements, the mean absolute error was 0.33 eV (29% of the mean size) in rev-vdW-DF2, 0.49 (43%) in r²SCAN+rVV10, 0.33 (29%) in optB88-vdW and 0.29 (25%) in RPBE. In rev-vdW-DF2, all of them were too strong. RPBE's error is mostly that of NH₃ and two alkanes, which it binds too weakly or not at all. In rev-vdW-DF2, 7 differences between them of over 0.2 eV (0.61 on average) were 25% off, and 100% had the right sign. So rev-vdW-DF2 missed our pass mark (0.2 eV and 25%, with differences under 50% off and 85% right in sign). Trends between faces are barely tested. No measured case had a halogen, a precursor or a large ligand, or was on Mo or a compound.", "Against the 7 densest layers seen in vacuum on Ru and Rh, the mean absolute error was 0.10 of a layer (17% of the mean size) in rev-vdW-DF2, 0.14 (23%) in r²SCAN+rVV10, 0.10 (17%) in optB88-vdW and 0.08 (14%) in RPBE. Ours end where one more molecule binds by under 30 kT, partly at assumed temperatures, and Cl's and Br's were 56% and 31% too dense in rev-vdW-DF2, though slow sticking may limit the measured ones. Against 2 measured falls of binding with coverage on Ru, the mean absolute error was 0.18 eV (41% of the mean size) in rev-vdW-DF2, 0.15 (34%) in r²SCAN+rVV10, 0.18 (40%) in optB88-vdW and 0.07 (16%) in RPBE. So rev-vdW-DF2 met our pass mark (20% in the layers, and 0.2 eV and 50% in the falls). No measured case was of a large ligand, or on Mo or a compound.", "For 42 random fragments and faces, a search twice as long from another seed differed by 0.010 eV a copy on average over 216 counts (4% of their mean change with coverage), and 0.24 at worst, where no atom of the slab had moved by over 0.8 Å. Where one had, it was 0.037 eV a copy on average over 69 counts (11% of their mean change with coverage), and 0.23 at worst.", "In 54 random cases with no spin in the narrower cells, VASP's r²SCAN+rVV10 gave the changes in a copy's mean energy with coverage within 0.011 eV of this program's on average (2.4% of their mean size), and 0.05 eV at worst."], "search": "At each count the learned potential PET-MAD began 64 to 96 relaxations, of ordered and random arrangements and of changes to the lowest. Another learned potential also ranked the lowest, with short anneals. DFT relaxed up to 5 of each count, and a lower one may exist.", "reaction": "CH3(g) → CH3*", "how_to_read": "A further copy's energy is the mean for those added since the row before. Structures have z from the clean slab's highest atom, and leave out H. Distances between copies leave out H. Only the last listed copy vibrates, with everything else still, and it needn't be a typical one.", "clean_face_in_rev-vdW-DF2": {"sides_Å": [[12.57, 0.0], [-1.17, 10.78]], "repeats_of_its_smallest_cell": 4, "work_function_eV": 4.87, "highest_atoms_Å": "Ru 11.09 9.38 -2.29; Ru 11.38 6.69 -2.30; Ru 11.67 3.99 -2.30; Ru 11.97 1.30 -2.30; Ru 3.05 8.51 -1.58; Ru 3.34 5.82 -1.58; Ru 3.63 3.12 -1.58; Ru 3.93 0.43 -1.58; Ru 9.04 7.80 -1.49; Ru 9.34 5.10 -1.49; Ru 9.63 2.41 -1.49; Ru 8.75 10.49 -1.49; Ru 0.99 6.92 -0.91; Ru 1.29 4.23 -0.91; Ru 1.58 1.53 -0.91; Ru 0.70 9.62 -0.91; Ru 6.67 8.90 -0.76; Ru 6.97 6.21 -0.76; Ru 7.26 3.52 -0.76; Ru 7.55 0.82 -0.76; Ru 11.30 8.04 -0.15; Ru 11.60 5.35 -0.15; Ru 11.89 2.65 -0.15; Ru 11.01 10.74 -0.15; Ru 4.74 7.33 0.00; Ru 5.03 4.64 0.00; Ru 5.32 1.94 0.00; Ru 4.44 10.03 0.00"}, "layers": [{"copies": 1, "per_nm²": 0.7, "each_further_copy_eV": {"rev-vdW-DF2": -2.63, "r²SCAN+rVV10": -2.6, "optB88-vdW": -2.55, "RPBE": -2.11, "range": "0.52 eV, 21% of their mean size (0.08 eV without RPBE)", "signs": "agree"}, "in_rev-vdW-DF2": {"copies_by_their_bonds": {"C to 2 Ru; H to 1 Ru": 1}, "bonds_to_the_slab_Å": {"C–Ru": "2.14 to 2.35", "H–Ru": "2.01"}, "mean_bader_charge_e": -0.28, "work_function_eV": 4.74, "largest_move_of_a_slab_atom_Å": 0.1, "the_last_copy's_wavenumbers_cm-1": "89 193 227 433 559 606 1209 1264 1384 2488 2934 3009", "structure_Å": "C -1.11 4.11 1.69"}}, {"copies": 4, "per_nm²": 3.0, "each_further_copy_eV": {"rev-vdW-DF2": -2.57, "r²SCAN+rVV10": -2.56, "optB88-vdW": -2.45, "RPBE": -1.96, "range": "0.61 eV, 26% of their mean size (0.12 eV without RPBE)", "signs": "agree"}, "mean_of_all_copies_eV": {"rev-vdW-DF2": -2.59, "r²SCAN+rVV10": -2.57, "optB88-vdW": -2.48, "RPBE": -2.0}, "in_rev-vdW-DF2": {"copies_by_their_bonds": {"C to 3 Ru": 2, "C to 2 Ru; H to 1 Ru": 2}, "bonds_to_the_slab_Å": {"C–Ru": "2.14 to 2.35", "H–Ru": "2.01"}, "to_the_nearest_other_copy_Å": "5.13", "mean_bader_charge_e": -0.31, "work_function_eV": 4.22, "largest_move_of_a_slab_atom_Å": 0.09, "the_last_copy_is_bonded": "C to 2 Ru; H to 1 Ru", "the_last_copy's_wavenumbers_cm-1": "97 197 235 431 554 603 1207 1265 1386 2476 2930 3000", "structure_Å": "C 6.35 3.41 1.39; C 5.76 8.80 1.39; C 11.42 4.11 1.69; C 10.84 9.51 1.69"}}, {"copies": 6, "per_nm²": 4.4, "each_further_copy_eV": {"rev-vdW-DF2": -2.1, "r²SCAN+rVV10": -2.06, "optB88-vdW": -2.02, "RPBE": -1.41, "range": "0.69 eV, 36% of their mean size (0.08 eV without RPBE)", "signs": "agree"}, "mean_of_all_copies_eV": {"rev-vdW-DF2": -2.42, "r²SCAN+rVV10": -2.4, "optB88-vdW": -2.32, "RPBE": -1.8}, "in_rev-vdW-DF2": {"copies_by_their_bonds": {"C to 2 Ru": 2, "C to 2 Ru; H to 1 Ru": 2, "C to 3 Ru": 2}, "bonds_to_the_slab_Å": {"C–Ru": "2.12 to 2.43", "H–Ru": "1.99 to 2.00"}, "to_the_nearest_other_copy_Å": "3.18 to 3.92", "mean_bader_charge_e": -0.31, "work_function_eV": 4.06, "largest_move_of_a_slab_atom_Å": 0.14, "the_last_copy_is_bonded": "C to 3 Ru", "the_last_copy's_wavenumbers_cm-1": "173 204 344 415 442 575 1210 1245 1343 2567 2637 2967", "structure_Å": "C -2.08 9.05 1.59; C 1.14 0.68 1.30; C 5.82 8.76 1.40; C 11.46 3.88 1.69; C 4.83 0.50 1.70; C 6.41 3.46 1.40"}}, {"copies": 8, "per_nm²": 5.9, "each_further_copy_eV": {"rev-vdW-DF2": -2.05, "r²SCAN+rVV10": -1.97, "optB88-vdW": -2.01, "RPBE": -1.42, "range": "0.63 eV, 34% of their mean size (0.08 eV without RPBE)", "signs": "agree"}, "mean_of_all_copies_eV": {"rev-vdW-DF2": -2.33, "r²SCAN+rVV10": -2.29, "optB88-vdW": -2.25, "RPBE": -1.71}, "in_rev-vdW-DF2": {"copies_by_their_bonds": {"C to 2 Ru; H to 1 Ru": 4, "C to 3 Ru": 2, "C to 1 Ru": 1, "C to 2 Ru": 1}, "bonds_to_the_slab_Å": {"C–Ru": "2.10 to 2.36", "H–Ru": "1.99 to 2.01"}, "to_the_nearest_other_copy_Å": "2.85 to 3.78", "mean_bader_charge_e": -0.3, "work_function_eV": 4.08, "largest_move_of_a_slab_atom_Å": 0.16, "the_last_copy_is_bonded": "C to 3 Ru", "the_last_copy's_wavenumbers_cm-1": "223 239 357 378 451 469 1140 1259 1282 2634 2705 2776", "structure_Å": "C -2.09 7.98 1.81; C -0.32 1.34 1.75; C 6.21 6.11 1.40; C 10.90 3.91 1.53; C 5.81 0.78 1.88; C 3.55 8.59 1.55; C 4.26 3.17 1.62; C 8.97 -0.41 0.64"}}, {"copies": 10, "per_nm²": 7.4, "each_further_copy_eV": {"rev-vdW-DF2": -2.04, "r²SCAN+rVV10": -1.99, "optB88-vdW": -1.97, "RPBE": -1.22, "range": "0.82 eV, 45% of their mean size (0.07 eV without RPBE)", "signs": "agree"}, "mean_of_all_copies_eV": {"rev-vdW-DF2": -2.27, "r²SCAN+rVV10": -2.23, "optB88-vdW": -2.19, "RPBE": -1.61}, "in_rev-vdW-DF2": {"copies_by_their_bonds": {"C to 2 Ru": 5, "C to 1 Ru": 2, "C to 3 Ru": 2, "C to 2 Ru; H to 1 Ru": 1}, "bonds_to_the_slab_Å": {"C–Ru": "2.10 to 2.40", "H–Ru": "1.99"}, "to_the_nearest_other_copy_Å": "2.85 to 3.60", "mean_bader_charge_e": -0.3, "work_function_eV": 4.05, "largest_move_of_a_slab_atom_Å": 0.15, "the_last_copy_is_bonded": "C to 2 Ru", "the_last_copy's_wavenumbers_cm-1": "103 229 392 416 515 691 1227 1258 1379 2546 2790 2949", "structure_Å": "C 11.97 4.03 1.75; C 3.84 8.57 1.66; C 10.54 6.52 1.49; C 4.24 3.19 1.59; C 11.68 0.08 1.94; C 6.23 6.02 1.40; C 8.68 2.33 0.64; C 7.42 9.13 1.29; C 5.82 0.84 1.88; C 0.49 8.38 1.13"}}, {"copies": 12, "per_nm²": 8.9, "each_further_copy_eV": {"rev-vdW-DF2": -1.65, "r²SCAN+rVV10": -1.61, "optB88-vdW": -1.52, "RPBE": -0.7, "range": "0.95 eV, 69% of their mean size (0.13 eV without RPBE)", "signs": "agree"}, "mean_of_all_copies_eV": {"rev-vdW-DF2": -2.17, "r²SCAN+rVV10": -2.13, "optB88-vdW": -2.08, "RPBE": -1.46}, "in_rev-vdW-DF2": {"copies_by_their_bonds": {"C to 3 Ru": 4, "C to 2 Ru; H to 1 Ru": 4, "C to 2 Ru": 2, "C to 1 Ru": 2}, "bonds_to_the_slab_Å": {"C–Ru": "2.09 to 2.45", "H–Ru": "1.90 to 2.01"}, "to_the_nearest_other_copy_Å": "2.70 to 3.27", "mean_bader_charge_e": -0.3, "work_function_eV": 3.98, "largest_move_of_a_slab_atom_Å": 0.19, "the_last_copy_is_bonded": "C to 1 Ru", "the_last_copy's_wavenumbers_cm-1": "211 217 297 423 665 698 1133 1406 1411 2926 2995 3024", "structure_Å": "C 6.12 6.26 1.43; C 11.16 3.98 1.66; C 11.47 1.24 1.68; C 7.86 3.50 1.33; C 3.69 8.55 1.64; C 5.75 0.75 1.87; C 4.30 3.16 1.64; C 9.51 7.75 0.97; C 7.62 10.39 0.66; C 1.09 5.58 0.97; C 1.65 0.18 0.98; C -0.56 8.11 1.95"}}, {"copies": 14, "per_nm²": 10.3, "each_further_copy_eV": {"rev-vdW-DF2": -1.0, "r²SCAN+rVV10": -0.91, "optB88-vdW": -0.95, "RPBE": -0.12, "range": "0.88 eV, 118% of their mean size (0.09 eV without RPBE)", "signs": "agree"}, "mean_of_all_copies_eV": {"rev-vdW-DF2": -2.0, "r²SCAN+rVV10": -1.95, "optB88-vdW": -1.92, "RPBE": -1.27}, "in_rev-vdW-DF2": {"copies_by_their_bonds": {"C to 1 Ru": 5, "C to 2 Ru": 5, "C to 3 Ru": 1, "C to 3 Ru; H to 1 Ru": 1, "C to 3 Ru; H to 1 Ru (×2)": 1, "C to 2 Ru; H to 1 Ru": 1}, "bonds_to_the_slab_Å": {"C–Ru": "2.14 to 2.41", "H–Ru": "1.89 to 2.01"}, "to_the_nearest_other_copy_Å": "2.67 to 3.21", "mean_bader_charge_e": -0.28, "work_function_eV": 4.19, "largest_move_of_a_slab_atom_Å": 0.31, "the_last_copy_is_bonded": "C to 2 Ru", "the_last_copy's_wavenumbers_cm-1": "205 227 357 375 578 659 1206 1355 1384 2697 2947 3034", "structure_Å": "C 0.95 5.60 1.02; C 7.41 6.28 1.42; C 8.49 9.08 0.27; C 9.06 3.72 0.24; C 0.87 9.17 1.26; C 10.63 10.40 2.00; C 11.46 3.01 2.12; C 1.29 2.20 1.28; C 4.05 5.81 1.66; C 5.58 3.47 1.86; C 4.93 8.84 1.87; C 8.22 0.91 1.34; C 4.65 0.49 1.65; C 10.84 6.76 1.67"}}, {"copies": 15, "per_nm²": 11.1, "each_further_copy_eV": {"rev-vdW-DF2": -0.83, "r²SCAN+rVV10": -0.58, "optB88-vdW": -0.89, "RPBE": -0.06, "range": "0.83 eV, 141% of their mean size (0.31 eV without RPBE)", "signs": "agree"}, "mean_of_all_copies_eV": {"rev-vdW-DF2": -1.92, "r²SCAN+rVV10": -1.86, "optB88-vdW": -1.85, "RPBE": -1.19}, "in_rev-vdW-DF2": {"copies_by_their_bonds": {"C to 1 Ru": 9, "C to 3 Ru; H to 1 Ru": 2, "C to 2 Ru; H to 1 Ru": 2, "C to 3 Ru; H to 1 Ru (×2)": 1, "C to 2 Ru": 1}, "bonds_to_the_slab_Å": {"C–Ru": "2.06 to 2.35", "H–Ru": "1.80 to 1.98"}, "to_the_nearest_other_copy_Å": "2.73 to 3.21", "mean_bader_charge_e": -0.26, "work_function_eV": 4.5, "largest_move_of_a_slab_atom_Å": 0.2, "the_last_copy_is_bonded": "C to 2 Ru; H to 1 Ru", "the_last_copy's_wavenumbers_cm-1": "272 363 393 468 620 826 1226 1318 1560 2264 3047 3120", "structure_Å": "C 7.67 10.38 0.52; C 10.72 5.29 1.85; C -0.15 8.15 1.87; C 10.39 10.55 2.03; C 7.11 3.66 1.46; C 5.21 10.48 2.13; C 1.02 5.53 0.94; C 10.03 2.50 0.82; C 1.68 0.14 0.92; C 3.91 4.84 2.01; C 3.59 8.34 1.60; C 0.03 2.65 1.98; C 4.25 1.75 1.97; C 6.20 6.94 1.59; C 9.23 7.64 0.71"}}, {"copies": 16, "per_nm²": 11.8, "each_further_copy_eV": {"rev-vdW-DF2": -0.54, "r²SCAN+rVV10": -0.43, "optB88-vdW": -0.37, "RPBE": 0.42, "range": "0.96 eV, 218% of their mean size (0.17 eV without RPBE)", "signs": "differ, but only by RPBE's"}, "mean_of_all_copies_eV": {"rev-vdW-DF2": -1.84, "r²SCAN+rVV10": -1.77, "optB88-vdW": -1.76, "RPBE": -1.08}, "in_rev-vdW-DF2": {"copies_by_their_bonds": {"C to 1 Ru": 9, "C to 2 Ru; H to 1 Ru": 3, "C to 3 Ru; H to 1 Ru": 2, "C to 3 Ru; H to 1 Ru (×2)": 2}, "bonds_to_the_slab_Å": {"C–Ru": "2.07 to 2.41", "H–Ru": "1.88 to 1.96"}, "to_the_nearest_other_copy_Å": "2.66 to 3.15", "mean_bader_charge_e": -0.25, "work_function_eV": 4.62, "largest_move_of_a_slab_atom_Å": 0.23, "the_last_copy_is_bonded": "C to 1 Ru", "the_last_copy's_wavenumbers_cm-1": "249 303 377 402 668 720 1149 1416 1434 2945 3020 3056", "structure_Å": "C 10.74 7.99 2.05; C 7.96 7.66 0.52; C -0.63 10.84 1.92; C 1.39 2.89 0.92; C 5.46 7.58 2.20; C 9.82 5.17 0.92; C 3.19 9.76 1.86; C 6.21 4.38 1.95; C -0.07 5.45 1.94; C 0.74 8.24 0.89; C 4.30 2.06 2.03; C 3.60 5.83 1.47; C 8.54 2.32 0.52; C 9.25 10.56 0.92; C 11.33 2.60 2.05; C 5.75 10.65 1.92"}}, {"copies": 20, "per_nm²": 14.8, "mean_of_all_copies_eV": {"rev-vdW-DF2": -1.36, "r²SCAN+rVV10": -1.27, "optB88-vdW": -1.28, "RPBE": -0.6}, "in_rev-vdW-DF2": {"copies_by_their_bonds": {"C to 1 Ru": 10, "C to 3 Ru; H to 1 Ru (×2)": 3, "C to 2 Ru; H to 1 Ru": 3, "C to 1 Ru; H to 1 Ru": 1, "C to 2 Ru; H to 1 Ru (×2)": 1, "C to 3 Ru; H to 1 Ru": 1, "C to 3 Ru; H to 2 Ru": 1}, "bonds_to_the_slab_Å": {"C–Ru": "2.04 to 2.43", "H–Ru": "1.80 to 2.00"}, "to_the_nearest_other_copy_Å": "2.47 to 3.07", "mean_bader_charge_e": -0.24, "work_function_eV": 4.51, "largest_move_of_a_slab_atom_Å": 1.55, "the_last_copy_is_bonded": "C to 2 Ru; H to 1 Ru", "the_last_copy's_wavenumbers_cm-1": "349 398 549 571 690 832 1193 1311 1432 1741 3090 3170", "structure_Å": "C 5.91 4.52 2.13; C 9.45 7.85 0.48; C 6.67 7.29 1.09; C 7.78 2.01 2.70; C 11.46 7.95 2.45; C 0.06 2.12 1.89; C 0.85 5.22 1.29; C 7.95 10.35 0.43; C 5.14 1.73 3.11; C 3.77 6.99 2.14; C 3.45 3.96 1.66; C 3.62 1.65 0.04; C 5.67 9.78 2.37; C 10.10 10.60 2.53; C 0.98 8.30 0.85; C 3.20 9.99 1.94; C 1.42 0.16 2.51; C 10.98 5.06 2.18; C 8.35 5.06 0.46; C 10.04 2.44 0.67"}}], "denser_layers": "With 21 copies PET-MAD's relaxations left no such layer: two copies came within bonding distance (28 starts); a copy broke up (3 starts); one of the slab's atoms left its site (1 start). DFT didn't try that count. Beyond 16 in the cell further copies are unbound against CH3(g) in every method, so those rows are forced packings. A real layer may saturate well before that, or take up more by rebuilding the face further.", "lower_structures": ["In rev-vdW-DF2, with 16 in the cell, a start in which a copy broke up ended 0.35 eV a cell lower, so that layer is at best metastable."], "whether_the_methods_agree_on_further_copies": {"margin_eV": 0.05, "on_each_member's_sign": {"agree": 8, "disagree": 1}, "on_each_pair's_order": {"agree": 32, "disagree": 0, "too_close_to_tell": 4}}, "doubts": ["Some of these results are doubtful; see the notes after them."], "notes_on_the_results": {"doubts": ["With 20 in the cell, atoms of the slab move by up to 1.6 Å, which the listed structures don't show. So those energies include a lifting of atoms or a rebuilding of the face, which wasn't searched for itself. They can lie several eV a cell above the lowest, so no further copy's energy is listed between such a row and the next."]}, "run_times": ["a search for a fragment's layers with the learned potential PET-MAD (176 atoms): 7,684 s on 16 vCPUs (AMD EPYC).", "anneals by molecular dynamics, and relaxations with a learned potential, and not DFT, 10 runs (84 to 160 atoms): 104 to 133 s each on one shared H100.", "relaxations with a learned potential, and not DFT, 10 runs (84 to 160 atoms): 1 to 3 s each on one shared H100.", "rev-vdW-DF2 relaxation of a slab in our DFT code, 41 runs (80 to 160 atoms): 45 to 427 s each on 16 vCPUs (AMD EPYC, Intel Xeon).", "rev-vdW-DF2 single point on a slab in our DFT code, with a search for lower electronic states, 12 runs (80 to 160 atoms): 31 to 729 s each on 16 vCPUs (AMD EPYC).", "r²SCAN+rVV10 single point on a slab in our DFT code, with a search for lower electronic states, 11 runs (80 to 160 atoms): 170 to 492 s each on 16 vCPUs (AMD EPYC).", "optB88-vdW single point on a slab in our DFT code, with a search for lower electronic states, 11 runs (80 to 160 atoms): 45 to 129 s each on 16 vCPUs (AMD EPYC, Intel Xeon).", "RPBE single point on a slab in our DFT code, with a search for lower electronic states, 11 runs (80 to 160 atoms): 39 to 82 s each on 16 vCPUs (AMD EPYC).", "rev-vdW-DF2 force constants of an adsorbate by finite differences in our DFT code, 10 runs (84 to 160 atoms): 490 to 950 s each on 16 vCPUs (AMD EPYC, Intel Xeon)."]}